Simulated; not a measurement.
{"formula": "Ca2AgRh3O8", "space_group": "R3m", "property": "orbital make-up of the electronic states", "method": {"name": "r²SCAN, with Löwdin's projections of the states", "program": "our DFT code", "known_error": "In our tests on 61 crystals, our DFT code and VASP agreed within 0.05 eV on a centre and 1 point on a share nine times in ten, but another choice of orbitals often changes a share by 10 to 60% of itself, and typically moves a centre by 0.1 eV, or by 0.3 for an early metal's d and 0.7 for a metal's p."}, "notes": ["Our DFT code projects the states on free atoms' orbitals, made orthogonal by Löwdin's method, and our own script averages over energy, so counts and shares are approximate.", "A shell's centre is the mean energy of the middle 80% of its filled states, over all its element's atoms, and its marks are the means around their 10% and 90% points. Its count includes its share of the bonds, so a formally empty shell has one too.", "What a shell has below the lowest energy that is counted, as in the 2s bands of N, O and F, is left out, so its count can be short.", "Energies are from the valence-band top, and states are counted down to −12 eV. A shell may have gaps between its marks, so its centre is a mean and needn't be a level. Weight in a distant band can pull a mark far out, and the centre too.", "The shares of the highest filled and the lowest empty state are means over any states that are degenerate with them. Those within 0.3 eV can differ, since a flatter band nearby can outweigh that state.", "The rest of the states lies in shells that aren't named, such as most elements' outer s, or in no orbital, as between the atoms. Most metals' empty p shells aren't projected on, so their neighbours' counts and shares take in part of that weight.", "The empty d shell of Ca is projected on for the shares, and not for the counts.", "The d shell of Ca is wide enough to take in part of the neighbours' states, so its weight in the filled states can be too high.", "The remaining notes are on the crystal's structure and ground state.", "r²SCAN can choose the wrong magnetic order, or give one to a crystal that really has none."], "caution": "The crystal's structure or ground state is in some doubt; see the notes after the results.", "structure": {"cell": {"a": 6.262, "c": 15.953}, "sites": [["Ag", "3a", 0, 0, 0], ["Ca", "3a", 0, 0, 0.2499], ["Ca", "3a", 0, 0, 0.6308], ["Rh", "9b", 0.1672, 0.8328, 0.4618], ["O", "3a", 0, 0, 0.3968], ["O", "3a", 0, 0, 0.8591], ["O", "9b", 0.1495, 0.8505, 0.7327], ["O", "9b", 0.1855, 0.8145, 0.1951]], "relaxed_in": "r²SCAN", "starting_structure": "a calculated one from the Alexandria database"}, "values": {"filled_shells": {"Ag 4d": {"electrons_per_atom": 9.8, "centre_eV": -2.52, "lower_mark_eV": -4.6, "upper_mark_eV": -1.2}, "Rh 4d": {"electrons_per_atom": 7.1, "centre_eV": -2.8, "lower_mark_eV": -6.1, "upper_mark_eV": -0.4}, "O 2p": {"electrons_per_atom": 5.0, "centre_eV": -3.89, "lower_mark_eV": -6.1, "upper_mark_eV": -1.0}}, "shares_within_0.3_eV_of_the_valence_band_top_percent": {"Rh 4d": 51, "O 2p": 37, "Ag 4d": 8, "Ca 3d": 1, "the rest": 3}, "shares_within_0.3_eV_of_the_conduction_band_bottom_percent": {"Rh 4d": 54, "O 2p": 39, "Ag 4d": 3, "Ca 3d": 1, "the rest": 3}, "shares_of_the_highest_filled_state_percent": {"Rh 4d": 51, "O 2p": 38, "Ag 4d": 9, "the rest": 3}, "shares_of_the_lowest_empty_state_percent": {"Rh 4d": 54, "O 2p": 38, "Ag 4d": 4, "Ca 3d": 1, "the rest": 3}}, "ground_state": {"method": "r²SCAN", "program": "our DFT code", "energy_above_hull_meV_per_atom": 69, "magnetic_order": "antiferromagnetic"}, "notes_on_the_results": {"notes": ["The remaining notes are on the crystal's structure and ground state.", "In its magnetic order, a distortion shifts atoms by up to 0.01 Å, which is averaged out in the structure that is given.", "Without a U, the gap in r²SCAN of a compound with moments on an open d shell can be several times too narrow.", "The ground state leaves out spin–orbit coupling, which is strong on Rh, and can change or remove the moments, and with them the order and any gap."]}, "run_times": {"this_property": ["Our DFT code, r²SCAN single point with density of states, 2 runs (28 atoms, 108 k-points, 726-point k-mesh for the density of states, spin-polarised): 6.4 min each on 16 vCPUs (AMD EPYC).", "Of these, the runs added for the analysis of the shells (methods run: r²SCAN) used 1.7 vCPU-hours.", "Of these, the runs added for the analysis of the band edges (methods run: r²SCAN) used 1.7 vCPU-hours.", "A calculation may also rest on runs that weren't added for it."]}}